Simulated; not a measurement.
{"material": "amorphous Zn₄₈Ga₂₂Sn₁₈In₁₂ oxide", "family": "amorphous oxide semiconductors", "design": {"base": "Zn", "second": "Sn", "second_percent": 18, "third": "In", "third_percent": 12, "fourth": "Ga", "fourth_percent": 22}, "nominal_atomic_percent": {"Ga": 9.36, "In": 5.11, "O": 57.45, "Sn": 7.66, "Zn": 20.43}, "method": "One cell of this glass, which learned potentials quenched from the melt and DFT then relaxed. One cell's values scatter about the glass's. Springs kept the hot anions from pairing. So fast a quench leaves more disorder than a real glass has, and the composition may really crystallise or unmix. VASP then calculated the cells in r²SCAN+rVV10 at one k-point, without spin. A cell counts as relaxed if no force is over 0.15 eV/Å. A learned potential proposes how the ions follow a strain or a field, and directions in which it slides are pinned. That can leave one cell's modulus a fifth too high. The moduli are Voigt's averages, an upper bound. Neighbours are counted within 1.32 times the cation's usual distance to its three nearest anions, and their means are over the cations. The mean bond length averages each kind of bond's median. The formation energy is from the elements' crystals and molecules, whose runs had their own cutoff and k-meshes, with no correction. The electrons' responses are plain r²SCAN's. ε∞ is from our DFT code, by perturbation theory on a 3×3×3 mesh, with the cells as VASP had relaxed them. The ions' part of κ is VASP's, with Born charges from a finite field at one k-point. The spectrum is VASP's, of independent electrons on a 3×3×3 mesh, with the empty bands raised by HSE06's shift. Tauc's line is fitted where α is 30,000 to 200,000 per cm, and no gap is given where it ends well below the cells' lowest transitions. The index is at 633 nm, from our DFT code's ε∞, with that spectrum's dispersion.", "check_against_measurements": {"summary": "Against measurements on dense films and bulk glasses of oxides and oxynitrides, this method's mean error, and its root-mean-square error in a change, were: density 1% low and 5% (45 cases); Young's modulus 18% low and 21% (29 cases); index 1% high and 3% (34 cases); dielectric constant κ 3% low and 37% (76 cases); Tauc gap 13% low and 23% (31 cases, and 1 with no value). Over amorphous materials of all sorts, they were 1% high and 2% for 50 bond lengths, and 1% high and 13% for 53 coordination numbers. No formation energy or thermal conductivity was compared. Those cases had ε∞ from VASP's finite field at one k-point, so the index and κ with our DFT code's ε∞ haven't been compared with measurements.", "properties": {"density": {"bar": "met", "least_change_taken_as_resolved": "12%"}, "Young's modulus": {"bar": "missed, with an error in a change of 21% (23% among films), against a bar of 11% and 64% for predicting no change", "least_change_taken_as_resolved": "26%"}, "refractive index": {"bar": "missed, with an error in a change of 4.1% among films, against a bar of 3.5% and 19% for predicting no change", "least_change_taken_as_resolved": "7%"}, "dielectric constant κ": {"bar": "missed, with an error in a change of 37% (45% among films), against a bar of 15% and 90% for predicting no change", "least_change_taken_as_resolved": "57%"}, "mean bond length": {"bar": "missed, with an error in a change of 2.7% among films, against a bar of 2% and 22% for predicting no change", "least_change_taken_as_resolved": "4%"}, "mean coordination number": {"bar": "missed, with an error in a change of 13% (15% among films), against a bar of 10% and 69% for predicting no change", "least_change_taken_as_resolved": "17%"}}}, "atoms_in_the_cell": {"Ga": 9, "In": 5, "O": 55, "Sn": 7, "Zn": 20}, "density_g_per_cm3": 5.695, "youngs_modulus_gpa": 96.932, "mean_coordination": 4.585, "mean_bond_length_angstrom": 1.996, "formation_energy_ev_per_atom": -1.718, "static_dielectric_constant": 13.098, "refractive_index": 2.054, "bulk_modulus_gpa": 105.021, "shear_modulus_gpa": 36.003, "electronic_dielectric_constant": 4.01, "hse06_gap_between_levels_at_gamma_ev": 2.637, "failures": [], "structure_from_the_learned_potential": {"cubic_cell_side_angstrom": 10.737, "positions_angstrom": {"Ga": [[0.982, 8.272, 3.7], [4.187, 2.095, 6.095], [7.051, 2.825, 1.662], [6.044, 0.689, 3.769], [3.149, 6.355, 1.904], [10.483, 2.294, 9.693], [0.33, 10.576, 6.163], [9.297, 6.905, 2.636], [10.446, 10.026, 9.306]], "In": [[4.017, 3.345, 3.211], [0.877, 1.84, 1.95], [4.432, 1.711, 0.648], [8.292, 1.196, 7.075], [4.93, 10.228, 7.304]], "O": [[8.525, 7.93, 5.529], [0.652, 9.561, 7.725], [1.181, 10.492, 1.936], [6.843, 9.344, 10.314], [8.351, 5.086, 6.744], [6.365, 8.809, 7.027], [9.367, 0.207, 5.458], [3.136, 5.289, 3.412], [2.323, 7.986, 2.468], [6.459, 0.919, 8.258], [0.234, 6.604, 4.039], [2.974, 2.875, 4.983], [5.792, 6.076, 6.29], [7.761, 7.496, 1.681], [7.906, 2.63, 5.671], [5.303, 3.558, 1.497], [5.302, 3.345, 6.855], [3.441, 0.195, 10.515], [4.955, 6.251, 1.342], [6.888, 9.792, 3.793], [4.238, 3.452, 9.854], [7.498, 1.715, 3.032], [3.693, 1.149, 7.596], [10.339, 2.884, 0.695], [10.215, 8.444, 10.352], [0.058, 2.333, 3.75], [7.664, 4.527, 1.323], [5.858, 4.218, 4.05], [5.692, 7.156, 3.805], [2.196, 8.259, 10.5], [4.633, 1.287, 2.765], [9.307, 0.12, 0.18], [3.436, 8.705, 7.619], [2.223, 5.624, 0.46], [2.64, 2.788, 1.478], [5.083, 6.719, 9.525], [8.829, 10.156, 8.294], [0.419, 4.59, 5.982], [8.837, 2.072, 8.925], [4.674, 9.092, 1.517], [7.936, 7.134, 8.818], [6.779, 4.337, 9.278], [10.355, 6.237, 1.304], [8.508, 5.706, 3.845], [10.19, 5.277, 9.545], [6.581, 1.671, 0.252], [10.504, 7.112, 7.007], [1.761, 6.516, 8.557], [9.971, 8.728, 2.999], [2.624, 6.777, 5.656], [1.254, 9.256, 5.218], [0.818, 1.469, 6.73], [0.769, 0.736, 9.695], [5.3, 0.731, 5.476], [1.254, 3.25, 8.981]], "Sn": [[6.711, 4.299, 5.845], [5.471, 4.919, 10.65], [7.631, 0.376, 9.882], [2.799, 9.6, 1.105], [1.647, 7.947, 6.934], [0.704, 6.771, 10.381], [9.605, 6.099, 5.535]], "Zn": [[6.16, 7.035, 7.934], [1.023, 2.773, 5.366], [8.7, 9.498, 4.355], [2.362, 3.816, 10.49], [6.223, 8.506, 2.514], [4.341, 6.371, 4.95], [2.01, 1.335, 8.365], [8.407, 5.246, 8.714], [8.219, 7.94, 10.555], [3.38, 7.499, 9.136], [1.687, 5.381, 4.7], [9.497, 4.607, 0.693], [5.416, 8.181, 0.035], [5.712, 2.749, 8.642], [8.66, 8.355, 7.461], [6.56, 7.921, 5.322], [0.704, 4.873, 7.934], [9.001, 2.053, 4.192], [6.658, 5.642, 2.852], [10.141, 9.709, 1.374]]}}, "structure_relaxed_by_dft": {"cubic_cell_side_angstrom": 10.716, "positions_angstrom": {"Ga": [[0.99, 8.265, 3.693], [4.166, 2.09, 6.087], [7.039, 2.827, 1.652], [6.026, 0.69, 3.765], [3.168, 6.359, 1.901], [10.458, 2.318, 9.667], [0.333, 10.559, 6.167], [9.286, 6.885, 2.642], [10.433, 10.011, 9.306]], "In": [[3.992, 3.331, 3.205], [0.853, 1.831, 1.928], [4.412, 1.709, 0.643], [8.269, 1.191, 7.06], [4.931, 10.202, 7.301]], "O": [[8.504, 7.899, 5.506], [0.675, 9.549, 7.732], [1.176, 10.468, 1.94], [6.833, 9.308, 10.294], [8.339, 5.066, 6.728], [6.374, 8.794, 7.022], [9.349, 0.215, 5.453], [3.134, 5.275, 3.403], [2.33, 7.979, 2.457], [6.443, 0.9, 8.24], [0.228, 6.592, 4.028], [2.946, 2.877, 4.977], [5.786, 6.07, 6.27], [7.739, 7.473, 1.685], [7.867, 2.616, 5.658], [5.282, 3.549, 1.504], [5.274, 3.352, 6.84], [3.416, 0.207, 10.47], [4.978, 6.25, 1.338], [6.884, 9.778, 3.789], [4.243, 3.452, 9.838], [7.477, 1.723, 3.028], [3.692, 1.143, 7.598], [10.272, 2.88, 0.704], [10.199, 8.427, 10.348], [0.059, 2.331, 3.738], [7.608, 4.549, 1.263], [5.826, 4.224, 4.039], [5.654, 7.169, 3.796], [2.193, 8.255, 10.462], [4.6, 1.27, 2.76], [9.271, 0.12, 0.2], [3.451, 8.681, 7.607], [2.239, 5.626, 0.455], [2.619, 2.78, 1.473], [5.089, 6.674, 9.498], [8.821, 10.137, 8.281], [0.406, 4.582, 5.963], [8.813, 2.072, 8.898], [4.666, 9.09, 1.493], [7.941, 7.109, 8.802], [6.778, 4.309, 9.237], [10.351, 6.225, 1.303], [8.486, 5.66, 3.833], [10.183, 5.261, 9.524], [6.555, 1.66, 0.25], [10.482, 7.119, 6.991], [1.762, 6.5, 8.532], [9.954, 8.716, 3.001], [2.608, 6.764, 5.631], [1.266, 9.25, 5.215], [0.805, 1.475, 6.757], [0.765, 0.75, 9.719], [5.281, 0.719, 5.472], [1.263, 3.25, 8.964]], "Sn": [[6.694, 4.292, 5.827], [5.505, 4.897, 10.634], [7.607, 0.367, 9.865], [2.791, 9.593, 1.092], [1.657, 7.936, 6.925], [0.712, 6.759, 10.358], [9.584, 6.082, 5.525]], "Zn": [[6.171, 7.017, 7.914], [1.004, 2.756, 5.373], [8.69, 9.484, 4.354], [2.371, 3.82, 10.467], [6.204, 8.515, 2.505], [4.328, 6.333, 4.934], [2.024, 1.314, 8.39], [8.403, 5.216, 8.693], [8.213, 7.913, 10.537], [3.391, 7.461, 9.121], [1.678, 5.356, 4.674], [9.465, 4.616, 0.68], [5.416, 8.132, 0.038], [5.684, 2.725, 8.619], [8.665, 8.336, 7.446], [6.538, 7.913, 5.311], [0.719, 4.862, 7.908], [8.984, 2.053, 4.185], [6.627, 5.663, 2.84], [10.112, 9.684, 1.378]]}}, "run_times": ["r²SCAN response to a field in our DFT code, 4 runs (96 to 99 atoms): 27 to 30 s each on one H100."]}